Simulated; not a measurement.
{"formula": "As2S5", "space_group": "Fdd2", "property": "surface energy and band edges", "of": {"face": "(1 0 0)", "termination": "AsS, with S at 0.61 Å beneath it as cut"}, "method": {"name": "r²SCAN+rVV10 on a slab, with HSE06 for the band edges that are marked so", "program": "dft", "known_error": "In our tests on ten faces, ionisation energies were on average 0.4 eV off in HSE06 and 0.8 in r²SCAN, and up to 1.1 and 1.7 too low (MgO), and seven faces' affinities 0.3 and 0.4 eV off on average, and up to 0.9 and 1.2; the surface energy is untested."}, "notes": ["The cut breaks 2.8 S–S (2.05 Å) bonds per nm², for the two new faces together.", "The slab is bare and stoichiometric. A learned potential (PET-OMat) chose its cut and starting positions, from which r²SCAN+rVV10 relaxed it, with its middle held. A reconstruction may have been missed.", "The remaining notes are on the crystal's structure and ground state.", "The gap in r²SCAN+rVV10 is typically 20 to 30% too narrow, by our tests."], "caution": "Some of these results are doubtful; see the notes after them.", "values": {"surface_energy_J_per_m2": 0.32, "ionisation_energy_eV": 6.66, "electron_affinity_eV": 4.36, "ionisation_energy_hse06_eV": 7.04, "electron_affinity_hse06_eV": 4.05, "gap_at_face_eV": 2.29, "tensile_surface_stress_averaged_over_directions_N_per_m": -0.3, "outer_atoms_move_out_from_slab_middle_A": {"S": -0.29, "As": -0.32}}, "structure": {"cell": {"a": 10.82, "b": 22.8, "c": 6.249}, "sites": [["As", "16b", 0.0808, 0.0623, 0], ["S", "8a", 0, 0, 0.2463], ["S", "16b", 0.0248, 0.1501, 0.1467], ["S", "16b", 0.0815, 0.4423, 0.2496]], "relaxed_in": "r²SCAN+rVV10", "starting_structure": "a calculated one from the Open Quantum Materials Database", "slab": {"atoms": 42, "thickness_A": 16.2, "surface_cell": {"a": 6.25, "b": 11.82, "gamma": 105.3}}}, "ground_state": {"method": "r²SCAN+rVV10", "program": "dft", "energy_above_hull_meV_per_atom": 65, "magnetic_order": "none"}, "notes_on_the_results": {"notes": ["Relaxing forms new As–S bonds of 2.23 Å.", "It moves S atoms by up to 3.0 Å, so the values are of a face that has rearranged, and may no longer end as it was cut.", "Another cut of this face gives 0.37 J/m²."]}, "run_times": {"this_property": ["The learned potential PET-OMat, first guess at the structure, which DFT may not use (14 atoms): 14 s on 4 vCPUs (Intel Xeon).", "The learned potential PET-OMat, screening and relaxations of candidate slabs, 4 runs (at most 128 atoms): from 65 s (1 face) to 7.2 min (12 faces) on 16 vCPUs, summing to 14 min.", "r²SCAN+rVV10 single point, 14 runs: from 12 s (28 atoms, 8 k-points, cell with vacuum) to 4.2 min (84 atoms, 25 k-points, cell with vacuum) on 16 vCPUs (AMD EPYC), summing to 18 min.", "r²SCAN+rVV10 single point, 8 runs: from 8 s (14 atoms, 32 k-points) to 86 s (42 atoms, 8 k-points, cell with vacuum) on 4 vCPUs, summing to 4.8 min.", "r²SCAN+rVV10 relaxation in a fixed cell, 4 runs (6 k-points, cell with vacuum): from 51 s (28 atoms, 11 steps) to 94 s (28 atoms, 19 steps) on 16 vCPUs (AMD EPYC), summing to 4.5 min.", "r²SCAN+rVV10 relaxation in a fixed cell (42 atoms, 6 k-points, cell with vacuum, 9 steps): 2.9 min on 4 vCPUs (Intel Xeon 6975P-C).", "r²SCAN+rVV10 single point with band energies, 2 runs (42 atoms, 8 k-points, bands at 17 k-points, cell with vacuum): 52 to 53 s each on 16 vCPUs (AMD EPYC).", "r²SCAN+rVV10 single point with band energies, 2 runs (14 atoms, bands at 1 k-point): 17 s (32 k-points) and 30 s (20 k-points) on 4 vCPUs (AMD EPYC).", "HSE06 single point with band energies (14 atoms, 32 k-points, bands at 5 k-points): 32 s on 16 vCPUs (AMD EPYC).", "HSE06 single point, 2 runs (28 atoms, 4 k-points, cell with vacuum): 2.5 to 2.9 min each on 16 vCPUs (AMD EPYC).", "Together these used 12 vCPU-hours.", "These runs were for 7 cuts of its faces together."]}}